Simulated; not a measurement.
{"formula": "PbCuVO4(OH)", "space_group": "Pnma", "property": "altermagnetism and spin splitting", "method": {"name": "r²SCAN+U (U = 3 eV on Cu and 1 eV on V)", "program": "dft", "known_error": "Its classing of a given order agreed with a second analysis for all 137 antiferromagnets in our tests, and r²SCAN overstated the largest splitting by 40% in the one metal that we set against photoemission (Yang et al., arXiv:2405.12575)."}, "notes": ["The remaining notes are on the crystal's structure and ground state.", "In our tests on ten oxides and oxychlorides of divalent Cu, the gap in r²SCAN with a U missed measured ones by 0.4 eV on average, and was from 1.0 too narrow to 0.4 too wide.", "r²SCAN+U can choose the wrong magnetic order, or give one to a crystal that really has none.", "Where Cu is beyond divalent, the gap and the moments can be false: r²SCAN with a U gave both to LaCuO₃, whose films are paramagnetic metals (Wang et al., arXiv:2504.07369, 2025)."], "structure": {"cell": {"a": 7.717, "b": 6.043, "c": 9.233}, "sites": [["Pb", "4c", 0.1374, 0.25, 0.3304], ["Cu", "4a", 0, 0, 0], ["V", "4c", 0.1177, 0.25, 0.6979], ["O", "4c", 0.1391, 0.25, 0.0628], ["O", "4c", 0.2908, 0.25, 0.5853], ["O", "4c", 0.4444, 0.25, 0.9119], ["O", "8d", 0.1141, 0.0058, 0.8019], ["H", "4c", 0.2491, 0.25, 1.0088]], "relaxed_in": "r²SCAN+U (U = 3 eV on Cu and 1 eV on V)", "starting_structure": "a measured one from the Crystallography Open Database"}, "values": {"is_altermagnet": true, "largest_spin_moment_within_a_sphere_μB": 0.72, "wave_type": "d", "mean_splitting_in_the_top_1_eV_of_filled_states_eV": 0.019, "mean_splitting_in_the_bottom_1_eV_of_empty_states_eV": 0.009, "largest_splitting_in_those_filled_states_eV": 0.122, "is_clearly_below_other_sorts_of_order": true, "best_other_order_less_best_altermagnet_meV_per_magnetic_atom": 0.6}, "ground_state": {"method": "r²SCAN+U", "program": "dft", "energy_above_hull_meV_per_atom": 0, "magnetic_order": "antiferromagnetic"}, "notes_on_the_results": {"notes": ["In the calculated order, spins are opposed in all of the Cu–Cu pairs at 3.02 Å. The real crystal's pattern can be another.", "It is an altermagnet, of d-wave type. No translation or inversion takes one spin's atoms to the other's, but a twofold screw rotation does. So the two spins' bands are split, with a sign that changes across two surfaces through Γ. Of the orders that were searched, the best that isn't an altermagnet lies 0.6 meV per Cu higher. That compares the best order of each sort on the structure and k-points of the search's rougher runs, and so leaves out what each gains by relaxing. An order that alternates from cell to cell is no altermagnet. For each of the 7 distinct ways to double the cell, the one that is most like this order was also run, with no atom moved from this order's own relaxed structure. The lowest of those, which alternates across the (001) planes, lies 0.6 meV per Cu higher. The energy that is given for the best other order counts the lowest of the doubled cells too.", "The splittings leave out spin–orbit coupling, and are between each band and the same band of the other spin at its k-point. A mean splitting is over a mesh of 251 k-points that is skewed to keep off the planes where symmetry allows no splitting. The largest splitting found in the top 1 eV of the filled states is 0.12 eV, between −0.72 and −0.60 eV from the valence top, at a point near k = (0.31, 0.23, 0.02). Bands are paired in order of energy, which understates a splitting where they cross. Here k is in the reciprocal axes of the conventional cell."]}, "run_times": {"this_property": ["r²SCAN+U single point with band energies (36 atoms, 90 k-points, bands at 125 k-points, spin-polarised): 87 s on 16 vCPUs (AMD EPYC).", "r²SCAN+U single point, 8 runs (spin-polarised): from 39 s (36 atoms, 64 k-points) to 2.0 min (72 atoms, 32 k-points) on 16 vCPUs (AMD EPYC), summing to 9.9 min.", "Together these used 3.0 vCPU-hours."]}}